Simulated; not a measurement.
{"formula": "YCl4", "space_group": "C2/m", "property": "effective masses", "method": {"name": "r²SCAN+rVV10 without spin–orbit coupling or phonons, as the bare bands' conductivity masses, averaged over each edge's carriers at 300 K", "program": "The DFT code and BoltzTraP2 26.3.1", "known_error": "We have no test on bands as narrow as its holes', whose masses depend strongly on the functional, and whose real carriers often hop as small polarons, while in our tests the electrons' masses of 12 semiconductors were 8% off HSE06's."}, "notes": ["The layers lie in the ab plane.", "A carrier's mass is the harmonic mean over directions.", "The distance to the next band is the least at one k-point, among the states within 0.1 eV of the edge.", "A density-of-states mass gives the effective density of states at 300 K, and can lie under the conductivity mass where a band isn't parabolic.", "Values are capped at 50 mₑ. A heavier mass is only rough, and the interpolation's noise can make it far too light.", "Coordinates of k are in the reciprocal axes of the conventional cell.", "The remaining notes are on the crystal's structure and ground state.", "The gap of a halide in r²SCAN+rVV10 is typically 25 to 35% too narrow, by our tests."], "values": {"electron_mass_mₑ": 2.9, "electron_masses_by_direction_mₑ": {"at 5° from [10−1]": 1.1, "at 5° from [101]": 8.0, "along b": "over 50"}, "electron_mass_within_layers_mₑ": 3.3, "electron_density_of_states_mass_mₑ": 6.8, "effective_density_of_conduction_states_at_300_K_per_cm3": 4.5e+20, "conduction_bottom_at": "zone-boundary point k = (0.5, 0.5, 0)", "distance_to_the_next_conduction_band_eV": 0.98, "hole_mass_mₑ": 45, "hole_masses_by_direction_mₑ": {"along a": 22, "normal to the ab plane": "over 50", "along b": "over 50"}, "hole_mass_within_layers_mₑ": 38, "hole_density_of_states_mass_mₑ": 19, "effective_density_of_valence_states_at_300_K_per_cm3": 2.1e+21, "valence_top_at": "zone-boundary point k = (0, 0, 0.5)", "distance_to_the_next_valence_band_eV": 0.04}, "structure": {"cell": {"a": 6.966, "b": 11.914, "c": 8.256, "beta": 98.83}, "sites": [["Y", "4g", 0, 0.1686, 0], ["Cl", "4i", 0.0864, 0, 0.8145], ["Cl", "4i", 0.3739, 0, 0.5434], ["Cl", "8j", 0.1551, 0.3137, 0.8171]], "relaxed_in": "r²SCAN+rVV10", "starting_structure": "a calculated one from the Open Quantum Materials Database"}, "ground_state": {"method": "r²SCAN+rVV10", "program": "dft", "energy_above_hull_meV_per_atom": 57, "magnetic_order": "none"}, "notes_on_the_results": {"notes": ["Electrons, whose edge lies at the zone-boundary point k = (0.5, 0.5, 0): 1.09 mₑ at 5° from [10−1], 8.01 at 5° from [101] and 400 along b, with a harmonic mean of 2.87. Within the layers the mass runs from 1.67 mₑ along a to 400 along b, with a harmonic mean of 3.33, or 3.24 with the heavier counted as 50. Their density-of-states mass, with all bands and valleys, is 6.83 mₑ. At the edge's own wavevector, the next band lies 1.09 eV higher. Among the states within 0.1 eV of the edge, that vertical distance falls to about 0.98 eV.", "Holes, whose edge lies at the zone-boundary point k = (0, 0, 0.5): 21.7 mₑ along a, 64 normal to the ab plane and 170 along b, with a harmonic mean of 44.5. Within the layers the mass runs from 21.7 mₑ along a to 170 along b, with a harmonic mean of 38.5, or 30.2 with the heavier counted as 50. Their density-of-states mass, with all bands and valleys, is 19.0 mₑ. At the edge's own wavevector, the next band lies 0.11 eV lower. Among the states within 0.1 eV of the edge, that vertical distance falls to about 0.04 eV."]}, "run_times": {"this_property": ["r²SCAN+rVV10 single point with band energies, 5 runs (10 atoms, 30 k-points): from 6 s (bands at 55 k-points) to 28 s (bands at 320 k-points) on 16 vCPUs (Intel Xeon), summing to 81 s.", "r²SCAN+rVV10 single point with band energies (10 atoms, 30 k-points, bands at 1 k-point): 8 s on 4 vCPUs (Intel Xeon).", "BoltzTraP2, band interpolation and Boltzmann transport (10 atoms, 3 bands, 569 irreducible k-points): 5 s on 4 vCPUs (AMD EPYC).", "Together these used 22 vCPU-minutes."]}}